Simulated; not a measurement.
{"formula": "LaY2In", "space_group": "P4/mmm", "property": "optical response and colour of a metal", "method": {"name": "r²SCAN", "program": "dft", "known_error": "In our tests on 21 metals, its reflectance near 633 nm missed the measured one by 4 percentage points in the median, but by 19 to 28 in copper, TiN and AuAl₂, and in an earlier test by 38 in VN."}, "notes": ["The spectrum is that of independent particles, without local fields or spin–orbit coupling. The free electrons' damping isn't calculated, but taken as 0.1 eV. The transitions between bands are smeared by 0.1 eV, and their lifetimes, which would smooth peaks and dips, are left out.", "A reflectance is a flat surface's at normal incidence, and the colour is that of its mirror reflection in daylight. They and ε are means over polarisations. The film is free-standing and has that mean ε, and the sunlight is AM1.5G. The sphere is far smaller than the wavelength, and a value for a range is a mean over photon energy. The dip is the lowest clear local minimum from 390 to 750 nm, and its place is only rough.", "These are the figures of the magnetic order that is given, and can change much with that order. The plasma energy and colour can be far off if the moments are false. r²SCAN misplaces the f levels of La, so the transitions from or to them are unreliable.", "The lowest plasmon is taken as the first energy at which ε₁ rises through zero with an ε₂ under 2, or under 5 if that zero is sharp. The strongest peak of energy loss can lie far higher. Over 8 eV ε₁ often grazes zero, so the plasmon can be many eV wide, and another zero could have counted. Its energy hasn't been tested against measurement."], "caution": "The crystal's structure or ground state is in some doubt; see the notes after the results.", "structure": {"cell": {"a": 3.744, "c": 8.914}, "sites": [["La", "1a", 0, 0, 0], ["Y", "2h", 0.5, 0.5, 0.2857], ["In", "1b", 0, 0, 0.5]], "relaxed_in": "r²SCAN", "starting_structure": "a calculated one from the Alexandria database"}, "values": {"unscreened_plasma_energy_of_free_electrons_eV": 3.45, "least_unscreened_plasma_energy_over_polarisations_eV": 2.05, "polarisation_of_plasmon_and_onset": "across c", "lowest_plasmon_eV": 11.99, "interband_onset_eV": null, "reflectance_percent": {"450 nm": 57, "550 nm": 55, "633 nm": 53, "650 nm": 54}, "permittivity_at_633_nm": {"ε1": 0.13, "ε2": 19}, "dip_in_reflectance": {"wavelength_nm": 610, "reflectance_percent": 53}, "interband_ε2": {"0.5 eV": 23, "0.75 eV": 27, "1 eV": 29, "1.25 eV": 28, "1.5 eV": 27, "2 eV": 19, "3 eV": 12, "5 eV": 4.4}, "colour_CIELAB": {"L*": 79, "a*": 0, "b*": -2, "C*": 2}, "sunlight_absorbed_by_an_opaque_piece_percent": 43, "daylight_through_a_10_nm_film_percent": 23, "width_of_hyperbolic_range_eV": 0.0, "absorption_of_a_small_sphere_in_water_um2_per_um3": {"400 to 700 nm": 16, "700 to 1350 nm": 4.9}, "mean_interband_ε2_from_800_to_2500_nm": 27}, "ground_state": {"method": "r²SCAN", "program": "dft", "energy_above_hull_meV_per_atom": 47, "magnetic_order": "antiferromagnetic"}, "notes_on_the_results": {"notes": ["The free electrons' plasma energy is 3.45 eV (4.0 across c and 2.1 along c). The plasmon is given for light polarised across c, where the crystal conducts best. That polarisation's ε₁ first rises through zero at 0.74 eV, but with an ε₂ of 30 that is too damped to count as a plasmon. The lowest zero that is sharp, or has little loss, is the plasmon at 11.99 eV.", "Up to 8 eV, the mean ε₂ of the transitions between bands has a local peak of 30 at 1.0 eV. For light polarised across c, the ε₂ of the transitions between bands is already over 1 at 0.3 eV, the lowest energy that is looked at, so no onset is given. A clear window, in which it stays under 1 just above the plasmon, is looked for only where the plasmon lies under 5 eV.", "At 633 nm, by axis, ε is −1.8 + 17i across c and 3.9 + 22i along c.", "The absorption of a small sphere of it in water has no strong, clear peak between 0.5 and 5 eV, but rises to 113 μm² per μm³ by 5 eV. The sphere's plasmon needs ε₁ near −3.5 and a small ε₂.", "From 1.51 eV to 2.31 eV, ε₁ is negative for one polarisation and positive for another, and that is the widest of several such stretches. But to count as hyperbolic it has to be larger in size than ε₂ in both, and no such range is 0.05 eV wide. Within that stretch it comes nearest at 1.76 eV, where ε is −4.6 + 21i across c and 5.3 + 25i along c.", "The remaining notes are on the crystal's structure and ground state.", "DFT often gives a metal weak moments that the real one lacks, so this one's may not be real."]}, "run_times": {"this_property": ["r²SCAN single point with independent-particle optics (4 atoms, 1,620 k-points, 405-point k-mesh for the optics, 81 bands, k·p interpolation between the k-points, spin-polarised): 2.0 min on 4 vCPUs (AMD EPYC)."]}}